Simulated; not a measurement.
{"formula": "K5ClF4", "space_group": "R-3m", "property": "refractive index and optical absorption", "method": {"name": "r²SCAN by independent particles, moved to HSE06's gap, without excitons, local fields, phonons or spin–orbit coupling", "program": "dft", "known_error": "In our tests on 54 crystals with direct gaps over 1.2 eV, it missed the refractive index measured below the gap by 3% on average, while Abbe numbers were about a quarter too high, and absorption near the edge was often only half the measured."}, "notes": ["The onsets rest on HSE06's gap, which is too narrow in such halides, and leave out excitons, which lower a real edge and so take back part of that error. In our tests on five, that gap lay from 1.5 eV under the measured edge of absorption to 0.3 above it.", "The remaining notes are on the crystal's structure and ground state.", "The gap of a halide in r²SCAN is typically 25 to 35% too narrow, by our tests."], "values": {"refractive_index_at_long_wavelengths": 1.45, "electronic_permittivity": 2.1, "refractive_index_at_589_nm": 1.46, "refractive_index_at_589_nm_by_polarisation": {"across c": 1.45, "along c": 1.46}, "birefringence_at_long_wavelengths": 0.009, "birefringence_at_589_nm": 0.01, "abbe_number": 72, "onset_of_direct_absorption_at_1_per_μm_eV": 7.09, "onset_above_band_gap_eV": 1.02, "onset_of_direct_absorption_at_10_per_μm_eV": 8.09, "direct_absorption_at_589_nm_per_μm": 0, "efficiency_of_an_ideal_solar_cell_0.5_μm_thick_by_direct_absorption_percent": 0.0}, "structure": {"cell": {"a": 3.892, "c": 47.742}, "sites": [["K", "3a", 0, 0, 0], ["K", "6c", 0, 0, 0.2093], ["K", "6c", 0, 0, 0.3952], ["Cl", "3b", 0, 0, 0.5], ["F", "6c", 0, 0, 0.0929], ["F", "6c", 0, 0, 0.3024]], "relaxed_in": "r²SCAN", "starting_structure": "a calculated one from the Alexandria database"}, "ground_state": {"method": "r²SCAN", "program": "dft", "energy_above_hull_meV_per_atom": 27, "magnetic_order": "none"}, "notes_on_the_results": {"notes": ["Every transition is moved up by 0.84 eV, which makes the least direct gap 6.06 eV, as in HSE06. That is also its band gap.", "The transition across r²SCAN's least direct gap, at Γ, is weak: its Kane energy 2|p|²/m is 0.43 eV, as a mean over polarisations (0.65 across c and 0.00 along c). That is summed over the 2 transitions within about 0.03 eV of the lowest. The first transition at that point whose mean Kane energy is 1 eV or more lies 1.04 eV higher.", "Direct absorption that is under 1 per μm, but can still matter in a thick piece, begins at the least direct gap of 6.06 eV.", "Some polarisation reaches 1 per μm at 6.57 eV, and at 7.10 eV all of them do, a spread of 0.54 eV. By axis, it is first reached at 6.57 eV across c and 7.10 eV along c. In between, the strongest absorption falls back to 1.2 per μm, at 7.09 eV.", "Up to 13 eV, the mean ε₂, smoothed by 0.1 eV, has peaks of 1.6 at 9.3 eV, 1.7 at 10.3 eV and 1.8 at 11.8 eV."]}, "run_times": {"this_property": ["HSE06 single point with band energies (10 atoms, 25 k-points, bands at 3 k-points): 9 s on 16 vCPUs (Intel Xeon).", "r²SCAN single point with independent-particle optics (10 atoms, 100 k-points, 81 bands, k·p interpolation between the k-points): 22 s on 4 vCPUs (Intel Xeon).", "r²SCAN single point with independent-particle optics (10 atoms, 100 k-points, 1 k-point for the optics, 24 empty bands): 10 s on 4 vCPUs (Intel Xeon).", "Together these used 4.5 vCPU-minutes."]}}